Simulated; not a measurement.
{"formula": "SrCuSeF", "space_group": "P4/nmm", "property": "point defect", "of": {"defect": "Cu vacancy"}, "method": {"name": "r²SCAN supercell at one k-point, searched from several starting structures in PBEsol, corrected for its size, and set against HSE06's band edges", "program": "VASP 6.6.1, with our DFT code for the band edges and the permittivity, and pydefect 0.10.1 for the correction", "known_error": "This sort of defect wasn't checked systematically, but donors' levels deeper than 0.1 eV were 0.4 eV from measured ones on average, and anion vacancies' 0.6 eV; formation energies were 0.5 eV off for Schottky and Frenkel pairs, nearly all in halides, and a like calculation of neutral oxygen vacancies was 0.8 eV off."}, "notes": ["Charges from +1 to −1 were calculated, in a supercell of 64 atoms whose images lie 11.5 Å apart. There, at one mean-value k-point, away from Γ, VASP relaxed seven defect structures with PBEsol, and then, with r²SCAN, the best at each charge that the defect held. A relaxation stops, often at its first step in the second functional, once it is predicted to gain under 4 meV more in the first or 8 meV in the second, and that gain is counted. One that runs out of steps may have up to 50 meV left. The size correction (after Kumagai and Oba) uses a static permittivity of 11.5 to 12.7 by axis.", "The remaining notes are on the crystal's structure and ground state.", "r²SCAN puts Cu's and Ag's filled d levels too high, so such a compound's gap is typically 0.6 to 1.1 eV too narrow, and can close."], "caution": "Some of these results are doubtful; see the notes after them.", "structure": {"origin_choice": 2, "cell": {"a": 4.05, "c": 8.846}, "sites": [["Sr", "2c", 0.25, 0.25, 0.3392], ["Cu", "2a", 0.75, 0.25, 0], ["Se", "2c", 0.25, 0.25, 0.8318], ["F", "2b", 0.75, 0.25, 0.5]], "relaxed_in": "r²SCAN", "starting_structure": "a calculated one from the Materials Project"}, "values": {"host_band_gap_eV": 2.49, "stable_charges": [0, -1], "transition_levels": [{"charges": "0/-1", "above_valence_band_eV": 0.11, "below_conduction_band_eV": 2.38, "kind": "shallow acceptor"}], "formation_energy_with_fermi_level_at_valence_band_top_eV": {"0": 0.5, "-1": 0.61}, "formation_energy_with_fermi_level_in_mid_gap_eV": -0.63, "growth_for_these_energies": {"favours_the_defect": "most", "chemical_potentials_from_elements_at_0_K_eV": {"Cu": -0.18}, "in_equilibrium_with": ["solid SrF₂ from the Materials Project", "solid SrSe from the Materials Project", "solid CuSe from our own calculations"]}, "opposite_growth": {"chemical_potentials_from_elements_at_0_K_eV": {"Cu": 0.0}, "in_equilibrium_with": ["elemental Cu"], "adds_to_formation_energy_eV": 0.18}}, "ground_state": {"method": "r²SCAN", "program": "our DFT code", "energy_above_hull_meV_per_atom": 0, "magnetic_order": "none"}, "notes_on_the_results": {"notes": ["Aligned by the mean electrostatic potential, HSE06's valence-band top lies 0.64 eV below r²SCAN's, and its conduction-band bottom 0.09 eV above r²SCAN's, whose gap is 1.76 eV with the supercell's settings. Unless it is said below, a deep level stays put while those edges move, so its depth changes by that edge's shift.", "The level (0/−1) is shallow: no deeper state of its hole was found by a search that began in PBEsol, and a hydrogen-like model with a calculated band mass of 1.2 free-electron masses binds it by roughly 0.11 eV.", "At a charge of −1, its 4 nearest Se (at first 2.51 Å away) move by under 0.05 Å on average, and its 4 nearest Cu (at first 2.86 Å away) move by under 0.05 Å on average.", "F₂ is taken as no richer than at 1000 K and 1 bar, and all else is at 0 K. With the Fermi level less than 1.87 eV below the conduction-band bottom its energy is below zero, so it would form until it had pushed the Fermi level back.", "HSE06 often makes so wide a gap too narrow, by a few tenths of an eV or, in the widest, by over 2 eV, so levels may lie further from one edge or both than is given, and one just inside the true gap may be missed. The edges' error also passes into the formation energies of charged states, and of those with a shallow or localised carrier."]}, "run_times": {"this_property": ["Our DFT code, r²SCAN single point (8 atoms, 64 k-points): 6 s on 4 vCPUs (AMD EPYC).", "Our DFT code, HSE06 single point (8 atoms, 64 k-points): 15 s on 16 vCPUs (AMD EPYC).", "Our DFT code, r²SCAN single point with band energies (8 atoms, 128 k-points, bands at 4 k-points): 8 s on 4 vCPUs (AMD EPYC).", "Our DFT code, r²SCAN DFPT Γ-point phonons, permittivity and Born charges with their ground state (8 atoms, 100 k-points, further k-points of its own for the field's response): 36 s on 16 vCPUs (AMD EPYC).", "pydefect, finite-size charge corrections, 7 runs: 2 to 3 s each on 4 vCPUs (Intel Xeon), summing to 18 s.", "Its runs, timed or not, include those on the perfect crystal, and any on an element, but not those behind its hull of competing phases."]}}